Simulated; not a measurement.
{"formula": "RbEuZrF7", "space_group": "Cmcm", "property": "band gap", "method": {"name": "HSE06, without phonons or spin–orbit coupling", "program": "our DFT code", "known_error": "In our tests on three rock-salt chalcogenides of divalent europium, HSE06's gap was 1 to 1.5 eV narrower than the measured one, and we have no test on its other compounds."}, "notes": ["With divalent europium this gap depends on the code: VASP's is usually about 0.3 eV narrower than our DFT code's.", "HSE06 with spin–orbit coupling isn't set up here for magnets.", "Coordinates of k are in the reciprocal axes of the conventional cell.", "The remaining notes are on the crystal's structure and ground state.", "r²SCAN can make the volume of a compound of divalent Eu 5% too small.", "r²SCAN puts europium's filled 4f states too high, so the real gap may be much wider than r²SCAN's.", "r²SCAN can choose the wrong magnetic order, or give one to a crystal that really has none."], "caution": "The crystal's structure or ground state is in some doubt; see the notes after the results.", "values": {"band_gap_eV": 2.5, "gap_type": "direct", "valence_top_at": "zone-boundary point k = (0, 1, 0)", "conduction_bottom_at": "zone-boundary point k = (0, 1, 0)", "least_direct_gap_eV": 2.5, "band_gap_with_spin_orbit_eV": null}, "structure": {"cell": {"a": 7.203, "b": 11.366, "c": 8.781}, "sites": [["Rb", "4a", 0, 0, 0], ["Eu", "4c", 0, 0.3175, 0.25], ["Zr", "4c", 0, 0.7065, 0.25], ["F", "4c", 0, 0.5263, 0.25], ["F", "8f", 0, 0.2799, 0.5198], ["F", "8g", 0.1686, 0.859, 0.25], ["F", "8g", 0.2204, 0.152, 0.25]], "relaxed_in": "r²SCAN", "starting_structure": "a guess, made by putting other elements into another crystal's structure, and relaxing or resizing it with learned potentials"}, "ground_state": {"method": "r²SCAN", "program": "our DFT code", "energy_above_hull_meV_per_atom": 23, "band_gap_eV": 0.51, "magnetic_order": "ferromagnetic", "kind_of_order_is_decided_in_this_method": false}, "notes_on_the_results": {"notes": ["Both edges belong to the majority spin.", "The remaining notes are on the crystal's structure and ground state.", "The magnetic order is undecided, since the lowest states are too close to rank with confidence."]}, "run_times": {"this_property": ["Our DFT code, HSE06 single point with band energies (20 atoms, 3×3×3 k-mesh, bands at 7 k-points, spin-polarised): 24 s on 16 vCPUs (AMD EPYC)."]}}